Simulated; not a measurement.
{"formula": "CrFeP2", "space_group": "Pmc2_1", "property": "plasma frequency and Fermi velocity", "method": {"name": "r²SCAN", "program": "The DFT code and BoltzTraP2 26.3.1", "known_error": "In our tests on 28 metals, its plasma frequencies missed the measured ones by 13% in the median and were mostly too high, most of all in the magnets Fe and FeSn, at 1.7 and 2.6 times the measured."}, "notes": ["BoltzTraP2 interpolated the bands from 490 irreducible k-points. The sums over the Fermi surface are at 300 K, without spin–orbit coupling. The plasma frequency is Drude's, unscreened. All electrons are taken to have one mean free path λ, which isn't calculated. Correlations that make electrons heavier are left out.", "These are the figures of the magnetic order that is given, and can change much with that order.", "The remaining notes are on the crystal's structure and ground state.", "r²SCAN puts the magnetic metals Cr, Fe and Co too low in energy beside many of their compounds, so one that has been made can seem unstable, most of all where that element is among its competing phases.", "r²SCAN can give a metal moments that are too large, or that the real one lacks, and can choose the wrong order."], "caution": "Some of these results are doubtful; see the notes after them.", "structure": {"cell": {"a": 3.062, "b": 5.92, "c": 5.298}, "sites": [["Cr", "2a", 0, 0.0483, 0], ["Fe", "2b", 0.5, 0.4465, 0.0116], ["P", "2a", 0, 0.3234, 0.3158], ["P", "2b", 0.5, 0.1921, 0.6941]], "relaxed_in": "r²SCAN", "starting_structure": "a calculated one from the Materials Project"}, "values": {"plasma_frequency_eV": 1.24, "rms_fermi_velocity_1e5_m_per_s": 2.29, "resistivity_times_mean_free_path_1e-16_ohm_m2": 77.2, "lowest_plasma_frequency_eV": 0.46, "highest_plasma_frequency_eV": 1.61, "resistivity_times_mean_free_path_along_best_axis_1e-16_ohm_m2": 48.4, "resistivity_times_mean_free_path_along_worst_axis_1e-16_ohm_m2": 455}, "ground_state": {"method": "r²SCAN", "program": "dft", "energy_above_hull_meV_per_atom": 40, "magnetic_order": "antiferromagnetic"}, "notes_on_the_results": {"notes": ["The plasma frequency is 1.61 eV along c, 1.33 along a and 0.46 along b, with a root mean square of 1.24. On their own k-mesh, these sums have 0.13 states per eV and atom at the Fermi level.", "The resistivity times λ is 48.4 × 10⁻¹⁶ Ω m² along c, 62.5 along a and 455 along b, with a harmonic mean of 77.2.", "In this method it has few carriers, whose number rests on a slight overlap of the bands, so these figures are only rough."]}, "run_times": {"this_property": ["r²SCAN single point with band energies, 5 runs (16 atoms, 462 k-points, spin-polarised): from 36 s (bands at 84 k-points) to 93 s (bands at 320 k-points) on 16 vCPUs (AMD EPYC), summing to 5.3 min.", "BoltzTraP2, band interpolation and Boltzmann transport, 3 runs (16 atoms, 14 bands): from 4 s (84 irreducible k-points) to 5 s (490 irreducible k-points) on 4 vCPUs (AMD EPYC), summing to 13 s.", "Together these used 86 vCPU-minutes."]}}